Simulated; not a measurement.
{"formula": "MnNiIr6", "space_group": "P4/mmm", "property": "magnetic ground state among collinear orders", "method": {"name": "r²SCAN", "program": "dft", "known_error": "On metals of V to Ni other than oxides and halides in our tests, it told rightly whether a magnet has a net moment or is an antiferromagnet in 82 of 96, made strong magnets' net moments 14% too large on average, and gave moments to 13 of 22 that have no magnetic order. Its competing phases and elements may have used any of our builds. Put on one zero, their energies agreed within 0.13 meV per atom in nine of ten, but about one magnetic run in fifty ended in another state."}, "notes": ["The moments are spins alone, and a site's is that within a sphere whose radius is about 0.4 of its atom's shortest bond.", "A label such as Ir1 counts that element's sites, in the structure's order.", "The values with spin–orbit coupling rest on a further run, with no atom moved and the spins started along c. All the others leave it out.", "The polarisation is averaged over about 0.1 eV.", "Moments that are too large can reverse the polarisation's sign, as they do in iron.", "In our tests r²SCAN made most magnetic metals' net moments too large, a few by over half. A weak moment can be several times too large, and even a large one may not be real."], "caution": "Some of these results are doubtful; see the notes after them.", "structure": {"cell": {"a": 5.38, "c": 3.788}, "sites": [["Mn", "1a", 0, 0, 0], ["Ni", "1c", 0.5, 0.5, 0], ["Ir", "2f", 0, 0.5, 0], ["Ir", "4k", 0.2521, 0.2521, 0.5]], "relaxed_in": "r²SCAN", "starting_structure": "a calculated one from the Alexandria database"}, "values": {"magnetic_order": "ferrimagnetic", "kind_of_order_is_decided_in_this_method": true, "net_moment_μB_per_formula_unit": 0.01, "magnetisation_T": 0.001, "site_moments_μB": {"Mn": 3.27, "Ni": -1.02, "Ir1": -0.36, "Ir2": -0.37}, "spin_polarisation_at_fermi_level_percent": 38, "with_spin_orbit": {"sizes_of_spin_moments_μB": {"Mn": 3.27, "Ni": 0.96, "Ir": 0.33}, "net_spin_moment_μB_per_formula_unit": 0.26}, "without_it_on_the_same_k_points": {"sizes_of_spin_moments_μB": {"Mn": 3.28, "Ni": 1.01, "Ir": 0.36}, "net_spin_moment_μB_per_formula_unit": 0.06}, "list_of_orders": [{"order": "parallel spins on Mn with Ni opposed", "energy_meV_per_magnetic_atom": 0}, {"order": "spins opposed in all of the Mn–Mn pairs at 3.79 Å and none at 5.38 Å", "energy_meV_per_magnetic_atom": 9.5}, {"order": "spins opposed in none of the Mn–Mn pairs at 3.79 Å and half at 5.38 Å", "energy_meV_per_magnetic_atom": 65}, {"order": "spins opposed in none of the Mn–Mn pairs at 3.79 Å and all at 5.38 Å", "energy_meV_per_magnetic_atom": 68}]}, "ground_state": {"method": "r²SCAN", "program": "dft", "energy_above_hull_meV_per_atom": 62}, "notes_on_the_results": {"notes": ["By their coarse meshes of k-points, the list's energies can be several meV off.", "Spins are parallel out to 3.79 Å, and opposed in all of the Mn–Ni pairs at 3.80 Å and in all at 5.37 Å.", "This is the lowest state found from eight collinear starts. The list's distances and energies, per Mn or Ni atom, are from rougher runs with fewer k-points, on the structure relaxed from parallel spins. With the two compared states relaxed and with the full k-points, the best other state whose large spins aren't parallel lies 8.7 meV per Mn or Ni atom higher. The list leaves out further states, from +95 up."]}}